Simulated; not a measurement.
{"formula": "Mg6In2Al", "space_group": "C2/c", "property": "electric field gradients and quadrupole couplings", "method": {"name": "r²SCAN", "program": "dft", "known_error": "In our tests on 74 crystals, 83 quadrupole couplings of various elements lay typically 10% from the measured ones, and within 25% four times in five, though small ones can be far off."}, "notes": ["The gradients are for atoms at rest. Vzz is the tensor's principal value of largest size. A coupling is the size of eQVzz/h, for the isotope's tabulated quadrupole moment Q (Stone, IAEA, INDC(NDS)-0833, 2021). A site's number counts its element's sites in the structure's order.", "Spin–orbit coupling is left out, which can move the gradients at and beside In. In our tests it moved some heavy elements' by next to nothing, and Bi's in Bi₂Se₃ by over half."], "caution": "Some of these results are doubtful; see the notes after them.", "structure": {"cell": {"a": 14.194, "b": 10.656, "c": 5.376, "beta": 101.83}, "sites": [["Mg", "8f", 0.056, 0.1311, 0.023], ["Mg", "8f", 0.1067, 0.3802, 0.3093], ["Mg", "8f", 0.2179, 0.3742, 0.8631], ["In", "8f", 0.1677, 0.1246, 0.5791], ["Al", "4e", 0, 0.6224, 0.25]], "relaxed_in": "r²SCAN", "starting_structure": "a calculated one from the Alexandria database"}, "values": {"sites": {"Mg1": {"Vzz_1e21_V_per_m2": -0.33, "asymmetry": 0.7, "isotope": "25Mg", "quadrupole_coupling_size_MHz": 1.57, "highest_NQR_line_MHz": 0.437}, "Mg2": {"Vzz_1e21_V_per_m2": -0.29, "asymmetry": 0.69, "isotope": "25Mg", "quadrupole_coupling_size_MHz": 1.39, "highest_NQR_line_MHz": 0.386}, "Mg3": {"Vzz_1e21_V_per_m2": -0.42, "asymmetry": 0.34, "isotope": "25Mg", "quadrupole_coupling_size_MHz": 2.03, "highest_NQR_line_MHz": 0.596}, "In": {"Vzz_1e21_V_per_m2": -4.25, "asymmetry": 0.96, "isotope": "115In", "quadrupole_coupling_size_MHz": 79.3, "highest_NQR_line_MHz": 12.2}, "Al": {"Vzz_1e21_V_per_m2": -0.67, "asymmetry": 0.4, "Vzz_axis": "at 62° to its shortest bond (to Mg)", "isotope": "27Al", "quadrupole_coupling_size_MHz": 2.38, "highest_NQR_line_MHz": 0.693}}}, "ground_state": {"method": "r²SCAN", "program": "dft", "energy_above_hull_meV_per_atom": 74, "magnetic_order": "none"}, "notes_on_the_results": {"notes": ["At Al, a coarser mesh of k-points changes the gradient by 6%.", "By Löwdin's projections, Al's p orbital along the axis of Vzz holds 1.16 electrons, and the two across it 1.03 each on average. These counts move charge from anions to cations, so they compare only between sites with like neighbours, and to about 0.03 electron. In our tests an imbalance of under 0.2 electron followed the gradient poorly.", "At Mg1, Mg2, Mg3 and In, a coarser mesh of k-points may change the gradient by up to a quarter, or by 0.04 × 10²¹ V/m² where it is small.", "Where the asymmetry is near 1, Vzz's sign and axis say little.", "The remaining notes are on the crystal's structure and ground state.", "Another structure of this formula, one from Alexandria in space group P-62m, lies 62 meV per atom below the crystal."]}, "run_times": {"this_property": ["r²SCAN single point with electric field gradients, 2 runs (18 atoms): 16 s (252 k-points) and 33 s (480 k-points) on 16 vCPUs (Intel Xeon).", "r²SCAN single point (18 atoms, 225 k-points): 41 s on 16 vCPUs (Intel Xeon).", "Together these used 24 vCPU-minutes."]}}